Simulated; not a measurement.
{"material": "ZrW₂ on O-terminated diamond(001)", "family": "contacts to diamond", "design": {"semiconductor": "diamond", "face": "(001)", "contact": "ZrW2", "termination": "O"}, "name": "ZrW₂ on O-terminated diamond(001)", "semiconductor": "diamond", "semiconductor_face": "(001)", "contact": "ZrW2", "contact_structure": "relaxed from COD 1540828", "contact_space_group": "Fd-3m", "spin": "none, so any magnetic order is left out", "terminating_element": "O", "segregated_element": null, "method": "Periodic cells of alternating semiconductor and contact, each with two interfaces and its own orientation of the contact, which takes the strain. The learned potential PET-MAD chose each cell's endings and arrangement. Our DFT code then relaxed all but the semiconductor's middle in r²SCAN (PAW, 480 eV). A barrier joins r²SCAN's Fermi level to the bulk's HSE06 band edges through the electrostatic potential in that middle, with spin–orbit coupling in the valence edge. It and the interface energy are means of the cell's two interfaces. The interface energy is against the bulk semiconductor and the strained contact, whose strain energy is the learned potential's, at the chemical potentials given, which are in the middle of any range that is left free, and against the pure element for any added atoms. That with no reservoir has each cell at the potentials that favour it least, of those that the two crystals allow. A relaxation has settled once its forces are under 0.12 eV/Å and the next step promises under 0.03 eV, or once they are under 0.35 eV/Å and two steps have gained under 0.03 eV.", "check_against_measurements": {"summary": "This method failed its comparison with measurements on such contacts. Against published hole barriers of 38 contacts on bare or terminated diamond, it was 0.62 eV off (root mean square), and 0.31 eV too high on average. The difference between two contacts or terminations was 0.66 eV off, which ties with the 0.67 eV of predicting none. Compounds and interface energies are unchecked. That comparison came before terminated faces were made to keep their order, and a rerun of most of those cases was no better. The calculated gap is 5.30 eV, against a measured 5.47 (as quoted by Baumann and Nemanich, Journal of Applied Physics 83, 2072, 1998). So these values are this method's, and aren't known to be a real contact's.", "properties": {}}, "notes": ["the interface energy includes the added atoms' binding, against their own gas or crystal, so it can be negative", "every interface is clean and at 0 K; the search lets the outer 3 to 4 Å of each crystal mix, which for a reactive metal can take up most or all of the contact, as that may be only 11 Å thick", "the search is short and can miss the lowest arrangement, and the barriers have no image lowering or band bending", "the k-mesh is shifted to leave out the zone's centre, so states at a band's very edge aren't sampled; a negative barrier means that the Fermi level lies in the band, and its size is rough", "VASP supplied the band edges' small steps from the k-mesh to the true extrema, and the spin–orbit shift", "each face has one terminating atom for each of its outer atoms, and the search favoured arrangements that keep that layer on it under the contact"], "electron_barrier_eV": 3.28, "hole_barrier_eV": 2.02, "hse06_band_gap_eV": 5.3, "interface_energy_J_per_m2": -3.67, "interface_energy_with_no_reservoir_J_per_m2": -3.61, "values_are": "means over the cells", "cells_without_a_result": 0, "barrier_standard_error_eV": 0.3, "barrier_standard_error_is": "from the 0.52 eV by which such a contact's cells usually scatter", "chemical_potentials_against_the_elements_eV": {"C": 0.0, "Zr": -0.21, "W": -0.1}, "cells": [{"contact_face": "(100)", "contact_strains_percent": [4.3, 4.3], "area_angstrom2": 31.7, "formula": "C95O10W12Zr7", "electron_barrier_eV": 3.36, "hole_barrier_eV": 1.94, "interface_energy_J_per_m2": -3.33, "k_mesh": [6, 6, 1], "largest_force_eV_per_angstrom": 0.321, "relaxation_settled": true, "thickest_mixed_layer_angstrom": 0.0, "contact_atoms": 19, "contact_atoms_over_3.6_angstrom_from_the_semiconductors": 13, "structure_from_the_learned_potential": {"lattice_angstrom": [[2.518, 5.035, 0.0], [-5.035, 2.518, 0.0], [0.013, -2.423, 30.857]], "species": ["W", "W", "Zr", "W", "W", "Zr", "O", "O", "O", "O", "O", "C", "C", "C", "C", "C", "C", "C", "C", "C", "C", "C", "C", "C", "C", "C", "C", "C", "C", "C", "C", "C", "C", "C", "C", "C", "C", "C", "C", "C", "C", "C", "C", "C", "C", "C", "C", "C", "C", "C", "C", "C", "C", "C", "C", "C", "C", "C", "C", "C", "C", "C", "C", "C", "C", "C", "C", "C", "C", "C", "C", "C", "C", "C", "C", "C", "C", "C", "C", "C", "C", "C", "C", "C", "C", "C", "C", "C", "C", "C", "C", "C", "C", "C", "C", "C", "C", "C", "C", "C", "C", "C", "C", "C", "C", "C", "O", "O", "O", "O", "O", "Zr", "W", "W", "Zr", "W", "W", "Zr", "W", "W", "Zr", "W", "W", "Zr"], "cartesian_positions_angstrom": [[-1.236, 1.829, -12.675], [-3.735, 3.083, -12.666], [1.3, 3.725, -11.746], [-1.775, 3.755, -10.9], [-0.687, 6.17, -10.864], [0.02, 1.22, -10.158], [1.231, 4.967, -9.308], [-1.265, 4.944, -9.298], [-3.722, 5.005, -9.275], [-1.293, 2.559, -9.242], [-3.742, 2.312, -9.199], [1.27, 4.567, -7.988], [1.286, 2.929, -7.97], [-1.26, 4.606, -7.954], [-1.27, 2.972, -7.93], [-3.766, 2.484, -7.921], [-2.514, 7.495, -7.152], [0.018, 4.944, -7.141], [-2.516, 2.575, -7.134], [-0.001, 2.596, -7.132], [-2.51, 5.032, -7.118], [0.023, 6.273, -6.286], [-0.021, 1.269, -6.288], [-2.468, 6.266, -6.201], [-2.572, 3.794, -6.196], [0.012, 3.772, -6.161], [-1.259, 1.255, -5.372], [-1.232, 6.287, -5.344], [-3.804, 3.773, -5.343], [-1.267, 3.777, -5.321], [1.276, 3.769, -5.31], [-1.266, 2.515, -4.455], [1.267, 5.035, -4.453], [-3.777, 2.512, -4.451], [1.253, 2.509, -4.442], [-1.255, 5.03, -4.445], [0.0, 5.036, -3.561], [-2.518, 2.518, -3.561], [-2.518, 5.036, -3.561], [0.0, 0.0, -3.561], [0.0, 2.518, -3.561], [0.0, 6.294, -2.67], [-2.518, 3.777, -2.67], [-2.518, 6.294, -2.67], [0.0, 1.259, -2.67], [0.0, 3.777, -2.67], [1.259, 3.777, -1.78], [-1.259, 1.259, -1.78], [-1.259, 3.777, -1.78], [-1.259, 6.294, -1.78], [-3.777, 3.777, -1.78], [1.259, 5.036, -0.89], [-1.259, 2.518, -0.89], [-1.259, 5.036, -0.89], [-3.777, 2.518, -0.89], [1.259, 2.518, -0.89], [-2.518, 5.036, 0.0], [0.0, 0.0, 0.0], [0.0, 2.518, 0.0], [0.0, 5.036, 0.0], [-2.518, 2.518, 0.0], [-2.518, 6.294, 0.89], [0.0, 1.259, 0.89], [0.0, 3.777, 0.89], [-2.518, 1.259, 0.89], [-2.518, 3.777, 0.89], [-1.259, 3.777, 1.78], [-1.259, 6.294, 1.78], [-3.777, 3.777, 1.78], [1.259, 3.777, 1.78], [-1.259, 1.259, 1.78], [-1.259, 5.036, 2.67], [-3.777, 2.518, 2.67], [1.259, 2.518, 2.67], [1.259, 5.036, 2.67], [-1.259, 2.518, 2.67], [0.0, 2.518, 3.561], [0.0, 5.036, 3.561], [-2.518, 2.518, 3.561], [-2.518, 5.036, 3.561], [0.0, 0.0, 3.561], [-2.526, 6.3, 4.442], [-2.523, 3.772, 4.439], [-0.008, 1.267, 4.454], [-0.005, 6.287, 4.455], [-0.006, 3.776, 4.457], [-1.273, 6.281, 5.316], [-3.778, 3.783, 5.317], [-1.273, 3.751, 5.342], [1.259, 3.795, 5.348], [-1.262, 1.254, 5.371], [-3.788, 2.518, 6.168], [1.271, 2.561, 6.204], [-1.294, 4.98, 6.194], [1.264, 5.054, 6.286], [-1.285, 2.494, 6.281], [-2.529, 5.031, 7.12], [-2.607, 2.508, 7.133], [-0.074, 5.027, 7.126], [-4.963, 2.523, 7.144], [0.038, 2.516, 7.149], [0.016, 3.783, 7.915], [-0.463, 6.269, 7.928], [-2.098, 6.282, 7.956], [-2.948, 3.793, 7.972], [0.45, 1.263, 7.985], [0.208, 3.788, 9.192], [-0.047, 6.247, 9.242], [-2.503, 3.82, 9.277], [-2.432, 6.28, 9.3], [0.052, 1.217, 9.31], [-1.23, 2.535, 10.158], [1.358, 4.366, 10.851], [-1.248, 5.791, 10.905], [-3.73, 3.818, 11.734], [-0.572, 3.822, 12.663], [-1.838, 1.285, 12.673], [-2.478, 6.336, 13.578], [0.055, 1.92, 14.493], [-2.471, 3.195, 14.502], [0.044, 5.075, 15.43], [-3.107, 5.068, 16.359], [-4.347, 2.56, 16.354], [-1.206, 2.56, 17.272]]}, "structure_relaxed_in_r2scan": {"lattice_angstrom": [[2.518, 5.035, 0.0], [-5.035, 2.518, 0.0], [-0.005, -2.341, 30.82]], "species": ["W", "W", "Zr", "W", "W", "Zr", "O", "O", "O", "O", "O", "C", "C", "C", "C", "C", "C", "C", "C", "C", "C", "C", "C", "C", "C", "C", "C", "C", "C", "C", "C", "C", "C", "C", "C", "C", "C", "C", "C", "C", "C", "C", "C", "C", "C", "C", "C", "C", "C", "C", "C", "C", "C", "C", "C", "C", "C", "C", "C", "C", "C", "C", "C", "C", "C", "C", "C", "C", "C", "C", "C", "C", "C", "C", "C", "C", "C", "C", "C", "C", "C", "C", "C", "C", "C", "C", "C", "C", "C", "C", "C", "C", "C", "C", "C", "C", "C", "C", "C", "C", "C", "C", "C", "C", "C", "C", "O", "O", "O", "O", "O", "Zr", "W", "W", "Zr", "W", "W", "Zr", "W", "W", "Zr", "W", "W", "Zr"], "cartesian_positions_angstrom": [[-1.162, 1.798, -12.708], [-3.648, 3.049, -12.684], [1.353, 3.664, -11.787], [-1.67, 3.707, -10.91], [-0.54, 6.121, -10.806], [0.097, 1.181, -10.112], [1.211, 4.994, -9.318], [-1.293, 4.92, -9.298], [-3.721, 5.048, -9.293], [-1.268, 2.535, -9.243], [-3.693, 2.278, -9.234], [1.266, 4.592, -7.993], [1.271, 2.942, -7.981], [-1.268, 4.613, -7.952], [-1.268, 2.971, -7.932], [-3.761, 2.522, -7.945], [-2.505, 7.507, -7.166], [0.014, 4.957, -7.148], [-2.522, 2.575, -7.138], [-0.004, 2.598, -7.129], [-2.522, 5.047, -7.126], [0.024, 6.284, -6.29], [-0.021, 1.27, -6.285], [-2.469, 6.285, -6.208], [-2.563, 3.8, -6.207], [0.001, 3.782, -6.164], [-1.261, 1.254, -5.372], [-1.232, 6.293, -5.348], [-3.796, 3.783, -5.35], [-1.273, 3.785, -5.313], [1.272, 3.769, -5.32], [-1.266, 2.514, -4.455], [1.268, 5.034, -4.455], [-3.777, 2.522, -4.457], [1.254, 2.516, -4.442], [-1.254, 5.04, -4.442], [0.0, 5.036, -3.561], [-2.518, 2.518, -3.561], [-2.518, 5.036, -3.561], [0.0, 0.0, -3.561], [0.0, 2.518, -3.561], [0.0, 6.294, -2.67], [-2.518, 3.777, -2.67], [-2.518, 6.294, -2.67], [0.0, 1.259, -2.67], [0.0, 3.777, -2.67], [1.259, 3.777, -1.78], [-1.259, 1.259, -1.78], [-1.259, 3.777, -1.78], [-1.259, 6.294, -1.78], [-3.777, 3.777, -1.78], [1.259, 5.036, -0.89], [-1.259, 2.518, -0.89], [-1.259, 5.036, -0.89], [-3.777, 2.518, -0.89], [1.259, 2.518, -0.89], [-2.518, 5.036, 0.0], [0.0, 0.0, 0.0], [0.0, 2.518, 0.0], [0.0, 5.036, 0.0], [-2.518, 2.518, 0.0], [-2.518, 6.294, 0.89], [0.0, 1.259, 0.89], [0.0, 3.777, 0.89], [-2.518, 1.259, 0.89], [-2.518, 3.777, 0.89], [-1.259, 3.777, 1.78], [-1.259, 6.294, 1.78], [-3.777, 3.777, 1.78], [1.259, 3.777, 1.78], [-1.259, 1.259, 1.78], [-1.259, 5.036, 2.67], [-3.777, 2.518, 2.67], [1.259, 2.518, 2.67], [1.259, 5.036, 2.67], [-1.259, 2.518, 2.67], [0.0, 2.518, 3.561], [0.0, 5.036, 3.561], [-2.518, 2.518, 3.561], [-2.518, 5.036, 3.561], [0.0, 0.0, 3.561], [-2.518, 6.299, 4.443], [-2.509, 3.772, 4.442], [0.0, 1.268, 4.456], [0.003, 6.288, 4.457], [0.007, 3.776, 4.455], [-1.266, 6.278, 5.318], [-3.766, 3.799, 5.314], [-1.254, 3.75, 5.343], [1.267, 3.8, 5.351], [-1.254, 1.268, 5.374], [-3.778, 2.526, 6.155], [1.282, 2.566, 6.215], [-1.265, 4.982, 6.201], [1.278, 5.063, 6.283], [-1.267, 2.501, 6.296], [-2.509, 5.038, 7.122], [-2.601, 2.513, 7.126], [-0.044, 5.028, 7.135], [-4.951, 2.534, 7.141], [0.056, 2.524, 7.168], [0.004, 3.789, 7.942], [-0.449, 6.281, 7.925], [-2.091, 6.293, 7.95], [-2.927, 3.796, 7.971], [0.457, 1.261, 7.994], [0.234, 3.862, 9.235], [-0.019, 6.285, 9.237], [-2.521, 3.831, 9.286], [-2.405, 6.261, 9.293], [0.05, 1.21, 9.319], [-1.181, 2.603, 10.108], [1.433, 4.471, 10.814], [-1.19, 5.863, 10.9], [-3.659, 3.861, 11.781], [-0.524, 3.881, 12.69], [-1.794, 1.332, 12.696], [-2.428, 6.379, 13.572], [0.097, 1.958, 14.478], [-2.422, 3.255, 14.499], [0.098, 5.114, 15.409], [-3.062, 5.114, 16.34], [-4.283, 2.597, 16.315], [-1.158, 2.62, 17.244]]}}, {"contact_face": "(100)", "contact_strains_percent": [-6.7, -6.7], "area_angstrom2": 25.4, "formula": "C88O8W14Zr8", "electron_barrier_eV": 3.08, "hole_barrier_eV": 2.22, "interface_energy_J_per_m2": -4.17, "k_mesh": [6, 6, 1], "largest_force_eV_per_angstrom": 0.303, "relaxation_settled": true, "thickest_mixed_layer_angstrom": 0.0, "contact_atoms": 22, "contact_atoms_over_3.6_angstrom_from_the_semiconductors": 16, "structure_from_the_learned_potential": {"lattice_angstrom": [[5.035, 0.0, 0.0], [0.0, 5.035, 0.0], [-2.523, -1.268, 37.125]], "species": ["W", "W", "Zr", "W", "W", "Zr", "O", "O", "O", "O", "C", "C", "C", "C", "C", "C", "C", "C", "C", "C", "C", "C", "C", "C", "C", "C", "C", "C", "C", "C", "C", "C", "C", "C", "C", "C", "C", "C", "C", "C", "C", "C", "C", "C", "C", "C", "C", "C", "C", "C", "C", "C", "C", "C", "C", "C", "C", "C", "C", "C", "C", "C", "C", "C", "C", "C", "C", "C", "C", "C", "C", "C", "C", "C", "C", "C", "C", "C", "C", "C", "C", "C", "C", "C", "C", "C", "C", "C", "C", "C", "C", "C", "C", "C", "C", "C", "C", "C", "O", "O", "O", "O", "Zr", "W", "W", "Zr", "W", "W", "Zr", "W", "W", "Zr", "W", "W", "Zr", "W", "W", "Zr"], "cartesian_positions_angstrom": [[1.266, 2.526, -14.003], [3.769, 2.528, -14.001], [-0.0, 0.009, -13.251], [2.514, 3.87, -11.885], [2.514, 1.188, -11.886], [0.002, 2.53, -11.158], [1.301, 3.818, -10.156], [1.303, 1.243, -10.156], [3.727, 1.254, -10.16], [3.731, 3.808, -10.16], [1.715, 3.782, -8.833], [1.71, 1.262, -8.832], [3.323, 1.261, -8.832], [3.326, 3.788, -8.833], [3.697, 2.524, -8.017], [1.337, 2.525, -8.026], [1.343, 0.005, -8.026], [3.689, 0.006, -8.013], [-0.004, 0.001, -7.211], [5.035, 2.518, -7.202], [2.515, 2.522, -7.042], [2.52, 0.0, -7.031], [5.039, 3.78, -6.278], [-0.005, 1.257, -6.276], [2.512, 3.775, -6.177], [2.515, 1.266, -6.183], [1.243, 3.777, -5.338], [3.784, 1.26, -5.336], [3.789, 3.774, -5.342], [1.245, 1.259, -5.345], [3.787, -0.002, -4.449], [1.247, 0.002, -4.45], [3.788, 2.52, -4.443], [1.25, 2.515, -4.45], [2.518, 2.518, -3.561], [2.518, 0.0, -3.561], [0.0, 2.518, -3.561], [0.0, 0.0, -3.561], [2.518, 3.777, -2.67], [2.518, 1.259, -2.67], [0.0, 3.777, -2.67], [0.0, 1.259, -2.67], [3.777, 1.259, -1.78], [3.777, 3.777, -1.78], [1.259, 1.259, -1.78], [1.259, 3.777, -1.78], [3.777, 2.518, -0.89], [3.777, 5.036, -0.89], [1.259, 2.518, -0.89], [1.259, 5.036, -0.89], [0.0, 0.0, 0.0], [0.0, 2.518, 0.0], [2.518, 0.0, 0.0], [2.518, 2.518, 0.0], [0.0, 1.259, 0.89], [0.0, 3.777, 0.89], [2.518, 1.259, 0.89], [2.518, 3.777, 0.89], [1.259, 3.777, 1.78], [1.259, 1.259, 1.78], [3.777, 3.777, 1.78], [3.777, 1.259, 1.78], [1.259, 0.0, 2.67], [1.259, 2.518, 2.67], [3.777, 0.0, 2.67], [3.777, 2.518, 2.67], [2.518, 2.518, 3.561], [2.518, 0.0, 3.561], [5.036, 2.518, 3.561], [5.036, 0.0, 3.561], [-0.004, 1.26, 4.438], [0.0, 3.775, 4.439], [2.516, 1.259, 4.451], [2.513, 3.777, 4.445], [3.789, 1.259, 5.332], [3.785, 3.772, 5.333], [1.245, 3.775, 5.337], [1.241, 1.258, 5.332], [1.245, 5.034, 6.218], [3.785, 2.515, 6.217], [3.786, 5.034, 6.217], [1.244, 2.517, 6.218], [2.515, 5.037, 7.062], [2.516, 2.512, 7.059], [-0.002, -0.006, 7.159], [-0.006, 2.519, 7.153], [2.514, 1.259, 7.924], [2.518, 3.772, 7.908], [-0.005, 1.26, 8.081], [0.004, 3.771, 8.089], [1.334, 1.256, 8.898], [3.692, 1.255, 8.899], [3.692, 3.775, 8.892], [1.348, 3.773, 8.892], [3.322, 5.029, 9.709], [1.71, 2.518, 9.706], [1.706, -0.006, 9.709], [3.324, 2.518, 9.705], [3.728, 5.013, 11.035], [1.301, 5.017, 11.035], [1.306, 2.533, 11.032], [3.731, 2.545, 11.032], [-0.002, 1.26, 12.031], [2.514, 2.602, 12.767], [2.514, 4.953, 12.768], [-0.002, 3.776, 14.123], [3.765, 1.258, 14.874], [1.264, 1.26, 14.876], [2.515, 3.778, 15.948], [5.032, 2.511, 16.957], [-0.002, 0.008, 16.96], [2.515, 1.259, 17.972], [3.774, 3.777, 18.999], [1.255, 3.775, 18.999], [-0.003, 1.26, 20.023], [2.513, 0.007, 21.038], [2.515, 2.512, 21.041], [-0.004, 3.778, 22.049]]}, "structure_relaxed_in_r2scan": {"lattice_angstrom": [[5.035, 0.0, 0.0], [0.0, 5.035, 0.0], [-2.516, -1.26, 37.166]], "species": ["W", "W", "Zr", "W", "W", "Zr", "O", "O", "O", "O", "C", "C", "C", "C", "C", "C", "C", "C", "C", "C", "C", "C", "C", "C", "C", "C", "C", "C", "C", "C", "C", "C", "C", "C", "C", "C", "C", "C", "C", "C", "C", "C", "C", "C", "C", "C", "C", "C", "C", "C", "C", "C", "C", "C", "C", "C", "C", "C", "C", "C", "C", "C", "C", "C", "C", "C", "C", "C", "C", "C", "C", "C", "C", "C", "C", "C", "C", "C", "C", "C", "C", "C", "C", "C", "C", "C", "C", "C", "C", "C", "C", "C", "C", "C", "C", "C", "C", "C", "O", "O", "O", "O", "Zr", "W", "W", "Zr", "W", "W", "Zr", "W", "W", "Zr", "W", "W", "Zr", "W", "W", "Zr"], "cartesian_positions_angstrom": [[1.272, 2.52, -14.026], [3.76, 2.52, -14.027], [-0.002, 0.002, -13.223], [2.516, 3.872, -11.905], [2.516, 1.167, -11.906], [-0.002, 2.52, -11.151], [1.297, 3.793, -10.152], [1.296, 1.244, -10.153], [3.734, 1.244, -10.152], [3.736, 3.798, -10.153], [1.713, 3.782, -8.835], [1.711, 1.25, -8.837], [3.323, 1.262, -8.835], [3.326, 3.785, -8.835], [3.694, 2.523, -8.019], [1.342, 2.516, -8.026], [1.336, -0.001, -8.018], [3.691, 0.006, -8.018], [-0.004, -0.003, -7.21], [5.036, 2.519, -7.21], [2.516, 2.522, -7.035], [2.513, 0.001, -7.033], [5.036, 3.776, -6.281], [-0.0, 1.258, -6.287], [2.517, 3.78, -6.176], [2.516, 1.261, -6.18], [1.245, 3.773, -5.336], [3.79, 1.254, -5.343], [3.79, 3.77, -5.338], [1.243, 1.262, -5.342], [3.789, -0.004, -4.452], [1.246, 0.002, -4.453], [3.79, 2.51, -4.45], [1.246, 2.515, -4.447], [2.518, 2.518, -3.561], [2.518, 0.0, -3.561], [0.0, 2.518, -3.561], [0.0, 0.0, -3.561], [2.518, 3.777, -2.67], [2.518, 1.259, -2.67], [0.0, 3.777, -2.67], [0.0, 1.259, -2.67], [3.777, 1.259, -1.78], [3.777, 3.777, -1.78], [1.259, 1.259, -1.78], [1.259, 3.777, -1.78], [3.777, 2.518, -0.89], [3.777, 5.036, -0.89], [1.259, 2.518, -0.89], [1.259, 5.036, -0.89], [0.0, 0.0, 0.0], [0.0, 2.518, 0.0], [2.518, 0.0, 0.0], [2.518, 2.518, 0.0], [0.0, 1.259, 0.89], [0.0, 3.777, 0.89], [2.518, 1.259, 0.89], [2.518, 3.777, 0.89], [1.259, 3.777, 1.78], [1.259, 1.259, 1.78], [3.777, 3.777, 1.78], [3.777, 1.259, 1.78], [1.259, 0.0, 2.67], [1.259, 2.518, 2.67], [3.777, 0.0, 2.67], [3.777, 2.518, 2.67], [2.518, 2.518, 3.561], [2.518, 0.0, 3.561], [5.036, 2.518, 3.561], [5.036, 0.0, 3.561], [-0.002, 1.259, 4.446], [0.003, 3.776, 4.445], [2.52, 1.259, 4.452], [2.52, 3.776, 4.455], [3.789, 1.26, 5.34], [3.794, 3.779, 5.339], [1.247, 3.78, 5.34], [1.248, 1.262, 5.334], [1.243, 5.041, 6.226], [3.79, 2.52, 6.23], [3.789, 5.037, 6.23], [1.243, 2.518, 6.226], [2.515, 5.036, 7.068], [2.514, 2.515, 7.07], [-0.001, -0.002, 7.172], [0.001, 2.52, 7.175], [2.523, 1.257, 7.929], [2.517, 3.776, 7.923], [-0.004, 1.257, 8.098], [-0.004, 3.779, 8.104], [1.34, 1.262, 8.911], [3.696, 1.262, 8.923], [3.691, 3.779, 8.916], [1.34, 3.775, 8.912], [3.318, 5.033, 9.733], [1.71, 2.521, 9.731], [1.706, -0.002, 9.728], [3.321, 2.526, 9.735], [3.737, 5.02, 11.048], [1.299, 5.019, 11.047], [1.298, 2.536, 11.048], [3.739, 2.536, 11.05], [0.001, 1.26, 12.046], [2.518, 2.612, 12.801], [2.518, 4.942, 12.801], [0.0, 3.777, 14.118], [3.762, 1.259, 14.922], [1.274, 1.259, 14.922], [2.518, 3.777, 15.927], [5.035, 2.515, 16.995], [-0.0, 0.004, 16.995], [2.518, 1.259, 17.978], [3.776, 3.777, 19.031], [1.259, 3.777, 19.031], [-0.0, 1.259, 20.083], [2.517, 0.004, 21.067], [2.517, 2.515, 21.067], [-0.0, 3.777, 22.135]]}}, {"contact_face": "(110)", "contact_strains_percent": [-1.0, -6.7], "area_angstrom2": 38.0, "formula": "C126O12W18Zr10", "electron_barrier_eV": 3.41, "hole_barrier_eV": 1.89, "interface_energy_J_per_m2": -3.5, "rough_electron_barriers_at_the_semiconductors_upper_and_lower_faces_from_the_field_in_its_middle_eV": [3.16, 3.65], "k_mesh": [6, 4, 1], "largest_force_eV_per_angstrom": 0.318, "relaxation_settled": true, "thickest_mixed_layer_angstrom": 0.0, "contact_atoms": 28, "contact_atoms_over_3.6_angstrom_from_the_semiconductors": 20, "structure_from_the_learned_potential": {"lattice_angstrom": [[5.035, 0.0, 0.0], [0.0, 7.553, 0.0], [0.01, -2.515, 34.457]], "species": ["Zr", "Zr", "W", "W", "W", "W", "W", "W", "Zr", "Zr", "O", "O", "O", "O", "O", "O", "C", "C", "C", "C", "C", "C", "C", "C", "C", "C", "C", "C", "C", "C", "C", "C", "C", "C", "C", "C", "C", "C", "C", "C", "C", "C", "C", "C", "C", "C", "C", "C", "C", "C", "C", "C", "C", "C", "C", "C", "C", "C", "C", "C", "C", "C", "C", "C", "C", "C", "C", "C", "C", "C", "C", "C", "C", "C", "C", "C", "C", "C", "C", "C", "C", "C", "C", "C", "C", "C", "C", "C", "C", "C", "C", "C", "C", "C", "C", "C", "C", "C", "C", "C", "C", "C", "C", "C", "C", "C", "C", "C", "C", "C", "C", "C", "C", "C", "C", "C", "C", "C", "C", "C", "C", "C", "C", "C", "C", "C", "C", "C", "C", "C", "C", "C", "C", "C", "C", "C", "C", "C", "C", "C", "C", "C", "O", "O", "O", "O", "O", "O", "Zr", "Zr", "W", "W", "W", "W", "W", "W", "Zr", "Zr", "W", "W", "W", "W", "Zr", "Zr", "W", "W"], "cartesian_positions_angstrom": [[5.03, 6.006, -14.455], [2.511, 4.067, -14.448], [3.772, 1.266, -14.367], [1.255, 1.264, -14.367], [2.514, 6.882, -13.155], [5.028, 3.21, -13.149], [3.765, 5.038, -11.714], [1.262, 5.032, -11.715], [5.033, 0.191, -11.538], [2.516, 2.322, -11.394], [1.216, 6.333, -10.152], [3.815, 6.335, -10.152], [3.803, 1.252, -10.133], [3.734, 3.763, -10.133], [1.228, 1.254, -10.132], [1.295, 3.762, -10.132], [4.205, 3.776, -8.84], [0.829, 3.778, -8.837], [0.82, 6.292, -8.833], [4.217, 6.293, -8.834], [4.213, 1.265, -8.823], [0.816, 1.263, -8.822], [3.86, 5.037, -8.02], [3.856, -0.001, -8.019], [1.177, 2.521, -8.018], [1.18, 5.039, -8.018], [1.176, 7.552, -8.016], [3.854, 2.521, -8.017], [2.517, 0.001, -7.201], [2.521, 5.035, -7.203], [2.516, 2.518, -7.199], [5.037, 5.04, -7.039], [5.031, -0.002, -7.038], [5.033, 2.52, -7.042], [2.516, 6.295, -6.276], [2.514, 1.26, -6.276], [2.515, 3.778, -6.275], [5.035, 3.778, -6.186], [5.036, 1.26, -6.182], [5.035, 6.296, -6.177], [1.266, 3.778, -5.34], [3.762, 6.295, -5.335], [1.269, 1.259, -5.338], [3.766, 3.777, -5.344], [1.27, 6.294, -5.337], [3.762, 1.26, -5.343], [1.274, 2.519, -4.448], [1.27, 0.001, -4.446], [3.762, 2.519, -4.451], [1.272, 5.035, -4.448], [3.766, 0.005, -4.449], [3.764, 5.032, -4.451], [2.518, 0.0, -3.561], [2.518, 2.518, -3.561], [2.518, 5.036, -3.561], [0.0, 0.0, -3.561], [0.0, 2.518, -3.561], [0.0, 5.036, -3.561], [2.518, 1.259, -2.67], [2.518, 3.777, -2.67], [2.518, 6.294, -2.67], [0.0, 1.259, -2.67], [0.0, 3.777, -2.67], [5.036, 6.294, -2.67], [3.777, 6.294, -1.78], [3.777, 1.259, -1.78], [3.777, 3.777, -1.78], [1.259, 6.294, -1.78], [1.259, 1.259, -1.78], [1.259, 3.777, -1.78], [3.777, 7.553, -0.89], [3.777, 2.518, -0.89], [3.777, 5.036, -0.89], [1.259, 7.553, -0.89], [1.259, 2.518, -0.89], [1.259, 5.036, -0.89], [0.0, 5.036, 0.0], [0.0, 0.0, 0.0], [0.0, 2.518, 0.0], [2.518, 5.036, 0.0], [2.518, 0.0, 0.0], [2.518, 2.518, 0.0], [0.0, 6.294, 0.89], [0.0, 1.259, 0.89], [0.0, 3.777, 0.89], [2.518, 6.294, 0.89], [2.518, 1.259, 0.89], [2.518, 3.777, 0.89], [1.259, 3.777, 1.78], [1.259, 6.294, 1.78], [1.259, 1.259, 1.78], [3.777, 3.777, 1.78], [3.777, 6.294, 1.78], [3.777, 1.259, 1.78], [1.259, 5.036, 2.67], [1.259, 7.553, 2.67], [1.259, 2.518, 2.67], [3.777, 5.036, 2.67], [3.777, 7.553, 2.67], [3.777, 2.518, 2.67], [2.518, 2.518, 3.561], [2.518, 5.036, 3.561], [2.518, 0.0, 3.561], [5.036, 2.518, 3.561], [5.036, 5.036, 3.561], [5.036, 0.0, 3.561], [2.512, 1.268, 4.443], [2.52, 6.288, 4.437], [5.032, 6.285, 4.438], [5.035, 1.268, 4.435], [5.037, 3.776, 4.465], [2.519, 3.776, 4.465], [1.251, 1.26, 5.325], [1.26, 6.283, 5.317], [3.776, 6.288, 5.324], [3.778, 1.265, 5.318], [1.26, 3.781, 5.365], [3.779, 3.767, 5.365], [1.258, 7.546, 6.17], [3.775, 7.556, 6.169], [1.257, 2.505, 6.248], [1.259, 5.05, 6.252], [3.774, 2.496, 6.256], [3.778, 5.044, 6.245], [2.516, -0.007, 7.028], [5.034, 0.008, 7.032], [2.511, 2.474, 7.158], [2.52, 5.074, 7.152], [5.035, 5.075, 7.148], [0.001, 2.481, 7.159], [2.52, 1.156, 8.008], [5.034, 6.388, 8.0], [2.513, 6.382, 8.008], [5.033, 1.173, 8.029], [2.518, 3.776, 8.051], [-0.001, 3.79, 8.041], [1.25, 6.728, 8.833], [3.782, 6.723, 8.831], [3.78, 3.768, 8.841], [1.254, 3.77, 8.841], [1.263, 0.82, 8.85], [3.773, 0.815, 8.855], [3.795, 3.744, 10.091], [1.245, 3.752, 10.091], [3.778, 6.269, 10.136], [1.266, 6.273, 10.137], [1.306, 1.183, 10.179], [3.745, 1.174, 10.187], [2.523, 7.338, 11.554], [5.043, 5.357, 11.616], [1.259, 2.506, 11.775], [3.792, 2.508, 11.775], [2.524, 4.373, 13.165], [5.042, 0.679, 13.198], [1.267, 6.295, 14.428], [3.781, 6.295, 14.429], [2.523, 1.56, 14.489], [5.042, 3.493, 14.489], [5.04, 0.625, 15.887], [2.524, 4.422, 15.882], [1.264, 2.525, 17.248], [3.782, 2.525, 17.249], [2.523, 7.24, 17.254], [5.04, 5.362, 17.252], [2.523, 4.425, 18.62], [5.041, 0.627, 18.623]]}, "structure_relaxed_in_r2scan": {"lattice_angstrom": [[5.035, 0.0, 0.0], [0.0, 7.553, 0.0], [-0.001, -2.524, 34.495]], "species": ["Zr", "Zr", "W", "W", "W", "W", "W", "W", "Zr", "Zr", "O", "O", "O", "O", "O", "O", "C", "C", "C", "C", "C", "C", "C", "C", "C", "C", "C", "C", "C", "C", "C", "C", "C", "C", "C", "C", "C", "C", "C", "C", "C", "C", "C", "C", "C", "C", "C", "C", "C", "C", "C", "C", "C", "C", "C", "C", "C", "C", "C", "C", "C", "C", "C", "C", "C", "C", "C", "C", "C", "C", "C", "C", "C", "C", "C", "C", "C", "C", "C", "C", "C", "C", "C", "C", "C", "C", "C", "C", "C", "C", "C", "C", "C", "C", "C", "C", "C", "C", "C", "C", "C", "C", "C", "C", "C", "C", "C", "C", "C", "C", "C", "C", "C", "C", "C", "C", "C", "C", "C", "C", "C", "C", "C", "C", "C", "C", "C", "C", "C", "C", "C", "C", "C", "C", "C", "C", "C", "C", "C", "C", "C", "C", "O", "O", "O", "O", "O", "O", "Zr", "Zr", "W", "W", "W", "W", "W", "W", "Zr", "Zr", "W", "W", "W", "W", "Zr", "Zr", "W", "W"], "cartesian_positions_angstrom": [[5.038, 5.972, -14.433], [2.521, 4.107, -14.415], [3.78, 1.274, -14.38], [1.262, 1.274, -14.38], [2.521, 6.927, -13.121], [5.039, 3.176, -13.102], [3.77, 5.054, -11.716], [1.272, 5.053, -11.716], [5.039, 0.169, -11.573], [2.522, 2.354, -11.38], [1.21, 6.329, -10.14], [3.829, 6.331, -10.142], [3.816, 1.255, -10.152], [3.742, 3.755, -10.128], [1.226, 1.255, -10.154], [1.301, 3.755, -10.129], [4.21, 3.776, -8.839], [0.835, 3.78, -8.841], [0.818, 6.288, -8.83], [4.221, 6.289, -8.832], [4.222, 1.267, -8.84], [0.825, 1.264, -8.84], [3.856, 5.033, -8.02], [3.859, 0.004, -8.022], [1.181, 2.519, -8.022], [1.187, 5.034, -8.017], [1.182, 7.555, -8.018], [3.854, 2.519, -8.02], [2.522, -0.007, -7.21], [2.522, 5.034, -7.207], [2.517, 2.524, -7.207], [5.038, 5.033, -7.039], [5.037, -0.002, -7.034], [5.036, 2.526, -7.04], [2.52, 6.291, -6.281], [2.515, 1.258, -6.289], [2.518, 3.779, -6.28], [5.034, 3.779, -6.178], [5.035, 1.264, -6.187], [5.035, 6.291, -6.18], [1.272, 3.779, -5.342], [3.764, 6.294, -5.339], [1.27, 1.259, -5.342], [3.762, 3.778, -5.34], [1.272, 6.293, -5.342], [3.762, 1.258, -5.346], [1.272, 2.52, -4.451], [1.272, -0.001, -4.451], [3.763, 2.517, -4.454], [1.271, 5.036, -4.449], [3.764, 0.002, -4.451], [3.764, 5.035, -4.45], [2.518, 0.0, -3.561], [2.518, 2.518, -3.561], [2.518, 5.036, -3.561], [0.0, 0.0, -3.561], [0.0, 2.518, -3.561], [0.0, 5.036, -3.561], [2.518, 1.259, -2.67], [2.518, 3.777, -2.67], [2.518, 6.294, -2.67], [0.0, 1.259, -2.67], [0.0, 3.777, -2.67], [5.036, 6.294, -2.67], [3.777, 6.294, -1.78], [3.777, 1.259, -1.78], [3.777, 3.777, -1.78], [1.259, 6.294, -1.78], [1.259, 1.259, -1.78], [1.259, 3.777, -1.78], [3.777, 7.553, -0.89], [3.777, 2.518, -0.89], [3.777, 5.036, -0.89], [1.259, 7.553, -0.89], [1.259, 2.518, -0.89], [1.259, 5.036, -0.89], [0.0, 5.036, 0.0], [0.0, 0.0, 0.0], [0.0, 2.518, 0.0], [2.518, 5.036, 0.0], [2.518, 0.0, 0.0], [2.518, 2.518, 0.0], [0.0, 6.294, 0.89], [0.0, 1.259, 0.89], [0.0, 3.777, 0.89], [2.518, 6.294, 0.89], [2.518, 1.259, 0.89], [2.518, 3.777, 0.89], [1.259, 3.777, 1.78], [1.259, 6.294, 1.78], [1.259, 1.259, 1.78], [3.777, 3.777, 1.78], [3.777, 6.294, 1.78], [3.777, 1.259, 1.78], [1.259, 5.036, 2.67], [1.259, 7.553, 2.67], [1.259, 2.518, 2.67], [3.777, 5.036, 2.67], [3.777, 7.553, 2.67], [3.777, 2.518, 2.67], [2.518, 2.518, 3.561], [2.518, 5.036, 3.561], [2.518, 0.0, 3.561], [5.036, 2.518, 3.561], [5.036, 5.036, 3.561], [5.036, 0.0, 3.561], [2.515, 1.269, 4.442], [2.517, 6.287, 4.44], [5.035, 6.286, 4.443], [5.034, 1.268, 4.444], [5.039, 3.776, 4.47], [2.52, 3.775, 4.468], [1.258, 1.264, 5.329], [1.259, 6.29, 5.328], [3.774, 6.288, 5.327], [3.773, 1.262, 5.328], [1.262, 3.771, 5.372], [3.779, 3.775, 5.371], [1.257, 7.556, 6.183], [3.778, 7.553, 6.182], [1.259, 2.5, 6.268], [1.261, 5.046, 6.255], [3.776, 2.501, 6.263], [3.78, 5.048, 6.259], [2.518, -0.006, 7.035], [5.035, 0.0, 7.045], [2.52, 2.475, 7.165], [2.519, 5.066, 7.157], [5.04, 5.067, 7.155], [-0.003, 2.477, 7.171], [2.519, 1.164, 8.016], [5.037, 6.37, 8.006], [2.522, 6.37, 8.004], [5.04, 1.174, 8.041], [2.519, 3.78, 8.056], [0.002, 3.79, 8.051], [1.257, 6.696, 8.837], [3.784, 6.7, 8.838], [3.783, 3.757, 8.837], [1.256, 3.758, 8.838], [1.269, 0.81, 8.859], [3.772, 0.814, 8.857], [3.792, 3.659, 10.093], [1.244, 3.662, 10.094], [3.765, 6.236, 10.126], [1.274, 6.235, 10.126], [1.299, 1.137, 10.192], [3.739, 1.135, 10.192], [2.519, 7.322, 11.585], [5.037, 5.345, 11.603], [1.254, 2.515, 11.733], [3.784, 2.515, 11.733], [2.519, 4.398, 13.152], [5.037, 0.615, 13.147], [1.26, 6.298, 14.455], [3.778, 6.298, 14.455], [2.519, 1.592, 14.45], [5.037, 3.469, 14.465], [5.037, 0.617, 15.881], [2.519, 4.432, 15.878], [1.259, 2.523, 17.27], [3.78, 2.523, 17.27], [2.519, 7.248, 17.275], [5.037, 5.356, 17.278], [2.519, 4.435, 18.664], [5.037, 0.613, 18.677]]}}], "notes_on_the_results": {"notes": ["the search could add or remove atoms at the chemical potentials given, as if from a reservoir, and the interface energy includes what that gained; had the two crystals been their only source, with pure elements left over, the same cells would give −3.61 J/m², or less if those elements reacted in turn"]}, "run_times": ["structure search with the learned potential PET-MAD, 4 runs (118 to 236 atoms): 1,019 to 1,764 s each on 16 vCPUs (AMD EPYC).", "r²SCAN relaxation in our DFT code, 3 runs (118 to 166 atoms): 134 to 681 s each on 16 vCPUs (Intel Xeon).", "r²SCAN single point in our DFT code, 3 runs (118 to 166 atoms): 220 to 639 s each on 16 vCPUs (Intel Xeon)."]}